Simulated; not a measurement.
{"formula": "Mg3P2", "space_group": "Ia-3", "property": "point defect", "of": {"defect": "Mg vacancy"}, "method": {"name": "r²SCAN supercell at one k-point, searched from several starting structures in PBEsol, corrected for its size, and set against HSE06's band edges", "program": "VASP 6.6.1, with our DFT code for the band edges and the permittivity, and pydefect 0.10.1 for the correction", "known_error": "This sort of defect wasn't checked systematically, but donors' levels deeper than 0.1 eV were 0.4 eV from measured ones on average, and anion vacancies' 0.6 eV, and localised holes were up to 0.8 eV too deep; formation energies were 0.5 eV off for Schottky and Frenkel pairs, nearly all in halides, and a like calculation of neutral oxygen vacancies was 0.8 eV off."}, "notes": ["Aligned by the mean electrostatic potential, HSE06's valence-band top lies 0.31 eV below r²SCAN's, and its conduction-band bottom 0.03 eV below r²SCAN's, whose gap is 1.97 eV with the supercell's settings. Unless it is said below, a deep level stays put while those edges move, so its depth changes by that edge's shift.", "At a charge of 0 or above, the vacancy's holes can bond the anions around it in many ways. So further starting structures brought those anions together, or moved one towards the empty site. The most promising new structures, if any, were also relaxed in r²SCAN, and count where it finds them clearly lower. A still lower one isn't ruled out.", "The remaining notes are on the crystal's structure and ground state.", "The gap in r²SCAN is typically 20 to 30% too narrow, by our tests."], "caution": "Some of these results are doubtful; see the notes after them.", "structure": {"cell": {"a": 12.011}, "sites": [["Mg", "48e", 0.1038, 0.1362, 0.6299], ["P", "8a", 0, 0, 0], ["P", "24d", 0.2737, 0, 0.25]], "relaxed_in": "r²SCAN", "starting_structure": "a measured one from the Crystallography Open Database"}, "values": {"host_band_gap_eV": 2.24, "stable_charges": [4, 3, -1, -2], "further_charges_may_be_stable": true, "transition_levels": [{"charges": "+4/+3", "above_valence_band_eV": 0.49, "below_conduction_band_eV": 1.75}, {"charges": "+3/-1", "above_valence_band_eV": null, "below_conduction_band_eV": null}, {"charges": "-1/-2", "above_valence_band_eV": 1.06, "below_conduction_band_eV": 1.19, "kind": "hole localised at the defect"}], "formation_energy_with_fermi_level_at_valence_band_top_eV": {"+4": 1.07, "+3": 1.56, "+2": 2.15, "+1": 2.78, "0": 3.42, "-1": 3.65, "-2": 4.7}, "formation_energy_with_fermi_level_in_mid_gap_eV": 2.46, "growth_for_these_energies": {"favours_the_defect": "most", "chemical_potentials_from_elements_at_0_K_eV": {"Mg": -1.25}, "in_equilibrium_with": ["solid MgP₄ from the Materials Project"]}, "opposite_growth": {"chemical_potentials_from_elements_at_0_K_eV": {"Mg": 0.0}, "in_equilibrium_with": ["elemental Mg"], "adds_to_formation_energy_eV": 1.25}, "unpaired_electrons": {"+4": 0, "+3": 1, "-1": 1, "-2": 0}, "capture_of_a_carrier": {"charge_before": -1, "captures": "electron", "zero_phonon_line_eV": 1.19, "relaxation_energy_eV": 0.35, "mean_phonon_energy_meV": 37, "huang_rhys_factor": 9.3, "classical_barrier_to_nonradiative_capture_eV": 0.51, "emission_peak_if_radiative_eV": 0.84, "emission_width_at_300_K_eV": 0.34}}, "ground_state": {"method": "r²SCAN", "program": "our DFT code", "energy_above_hull_meV_per_atom": 0, "magnetic_order": "none"}, "notes_on_the_results": {"notes": ["Charges from +4 to −2 were calculated, in a supercell of 80 atoms whose images lie 12.0 Å apart. There, at one mean-value k-point, away from Γ, VASP relaxed 54 defect structures with PBEsol, and then, with r²SCAN, the best at each charge that the defect held. A relaxation stops, often at its first step in the second functional, once it is predicted to gain under 4 meV more in the first or 8 meV in the second, and that gain is counted. One that runs out of steps may have up to 50 meV left. The size correction (after Kumagai and Oba) uses a static permittivity of 11.0.", "The level (+3/−1) isn't settled, since if the localised hole comes out too deep, it comes out too near the valence band. The crossing (+3/−2) doesn't depend on that, and lies 0.63 eV above the valence-band top. At the level (−1/−2) the hole is localised on a single P (one with 5 Mg neighbours). Its energy is taken from the orbital that it empties, in the distorted cell with that orbital filled, since r²SCAN would spread it out, and moves with the valence-band top from r²SCAN to HSE06.", "At a charge of −2, its 4 nearest P (at first 2.53 to 2.63 Å away) move about 0.1 Å outwards. At a charge of +3, with one unpaired electron and 51% of the atoms' spin on four P and three Mg, one P atom nearby moves 2.6 Å, into the empty site, and then has 3 P at 2.28 to 2.32 Å. At a charge of +4, one P atom nearby moves 2.5 Å, into the empty site, and then has 3 P at 2.24 to 2.30 Å. At a charge of −1 the defect has the localised hole. 58% of its orbital is on one P, with 6% on another P nearby. The first P's 5 bonds to Mg, of 2.47 to 2.54 Å, lengthen by between 0.06 and 0.13 Å.", "At a charge of +2 it or the atoms near it can rearrange, but the best such structure that was found misses being stable by 0.07 eV where it comes nearest: one P atom nearby moves 2.0 Å towards the site, and then has 2 P at 2.30 Å.", "At a charge of −1 the defect can capture an electron from the conduction-band bottom, which frees 1.19 eV. The atoms then move, by 1.7 amu^½ Å in mass-weighted distance, and give 0.35 eV to phonons, so the emission peaks at 0.84 eV. Of that relaxation, 0.08 eV is the correction for the cell's size, mostly for the ions' polarisation beyond it. The motion and its forces are only those within the cell. By the forces that set off that motion, the phonons' mean energy is 37 meV, and so the Huang–Rhys factor is 9.3. That makes the band 0.27 eV wide at half its height in the cold, and 0.34 eV at 300 K. The two states' parabolas cross 0.51 eV up, which is the classical barrier to capture without light. Any error in HSE06's gap passes into these energies. Stiff modes rule the phonons' mean energy, so the Huang–Rhys factor is a lower bound. In our tests in GaN, this method's emission peaks were 0.15 to 0.9 eV too low.", "These numbers aren't settled, and are only for information. Counted from the valence-band top, the runs put the level (+3/−1) at 0.52 eV.", "The size correction reaches 1.8 eV, so the energy at a charge of +4 is less sure. At a charge of +3 and +4 it has in effect become P on Mg's site beside a vacancy of P. No barrier to that change was calculated, so a plain vacancy may persist, with other levels. Only the nearest neighbours are listed, so longer bonds may be left out."]}, "run_times": {"this_property": ["Our DFT code, r²SCAN single point (40 atoms, 3×3×3 k-mesh): 14 s on 4 vCPUs (AMD EPYC).", "Our DFT code, HSE06 single point (40 atoms, 3×3×3 k-mesh): 93 s on 32 vCPUs (AMD EPYC).", "Our DFT code, r²SCAN single point with band energies (40 atoms, 3×3×3 k-mesh, bands at 4 k-points): 8 s on 16 vCPUs (AMD EPYC).", "Our DFT code, r²SCAN DFPT Γ-point phonons, permittivity and Born charges with their ground state (40 atoms, 3×3×3 k-mesh, further k-points of its own for the field's response): 2.4 min on 16 vCPUs (AMD EPYC).", "pydefect, finite-size charge corrections, 57 runs: 2 to 7 s each on 4 vCPUs (AMD EPYC), summing to 2.7 min.", "Its runs, timed or not, include those on the perfect crystal, and any on an element, but not those behind its hull of competing phases."]}}